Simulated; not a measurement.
{"formula": "CuZn", "space_group": "Pm-3m", "property": "the elastic constants, and the bulk, shear and Young's moduli", "method": {"name": "small strains, starting from the crystal as relaxed in PBE", "program": "our DFT code", "run_in": "PBE", "as_run": ["Our DFT code strained the relaxed crystal, in PBE."], "in_general": "The cell is strained slightly along each independent direction, its atoms are relaxed, and the elastic constants are read from the stresses, in the ground state's own method and magnetic order. The moduli are Hill's means for a dense polycrystal at 0 K. They say how a perfect crystal gives at first, and nothing of when it yields or breaks. Our DFT code, VASP or ABINIT gives the forces and stresses, and our own scripts fit the constants to them. Outside our DFT code they also relax the atoms, and they correct VASP's stress for its cutoff."}, "notes": ["Our DFT code strained the relaxed crystal, in PBE."], "caution": "Some of these results are doubtful; see the notes after them.", "values": {"bulk_modulus_in_GPa": 116, "shear_modulus_in_GPa": 33, "Young's_modulus_in_GPa": 90}, "structure": {"cell": {"a": 2.964}, "sites": [["Cu", "1a", 0, 0, 0], ["Zn", "1b", 0.5, 0.5, 0.5]], "relaxed_in": "PBE", "starting_structure": "a measured one from the Crystallography Open Database"}, "notes_on_the_results": {"notes": ["Elastic constants in GPa (atoms relaxed under strains of about 2%): C₁₁ = 122, C₁₂ = 112, C₄₄ = 86.7.", "A polycrystal, by Hill's mean: bulk modulus 116 GPa, shear modulus 32.8 GPa, Young's modulus 90.0 GPa, Poisson's ratio 0.37. The crystal is so anisotropic that the mean is only a rough guide, since Reuss's and Voigt's bounds put the shear modulus between 11.6 and 54.1 GPa."]}, "run_times": {"this_calculation": ["Our DFT code, PBE relaxation in a fixed cell for the elastic constants, 2 runs (2 atoms, 27×27×27 k-mesh, 1 step): 4 to 8 s each on 16 vCPUs (AMD EPYC)."]}}